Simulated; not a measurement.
{"material": "amorphous SiO₂/largely crystalline HfO₂ with an oxide layer of 50% Pb and 50% Sr", "family": "dipole layers between amorphous silica and largely crystalline hafnia", "design": {"dopant": "Sr", "codopant": "Pb", "share": 50}, "added_cations_1e14_per_cm2": {"Pb": 3.63, "Sr": 3.63}, "method": "Learned potentials made this structure. NEP89 quenched the two films, and PET-MAD relaxed them, and then, with every mass set to 25 u, melted the middle of the stack at 5000 K, held it at 3200 K for 4.5 ps, cooled it to 1400 K in 9 ps and then to 100 K, and relaxed it. r²SCAN at 500 eV (PAW, Γ point, dipole correction) then relaxed it for up to 12 steps, towards 0.12 eV/Å. Atoms tagged 0 stayed where the potentials put them, and those tagged 2 moved as one body. The undoped stacks' and crystalline oxides' values were calculated beforehand in the DFT code, with the same PAW files. A threshold shift is the vacuum step of a blank, which is the same stack with a layer of HfO₂, less this stack's.", "check_against_measurements": "This method missed its check: for six elements, differences between mean shifts were 0.32 V off, where 0.25 was allowed and predicting no change gives 0.44. That supports a large change's direction, and not its size. The other quantities are unchecked. No measured shift was compared for Pb. Measured with Sr alone, in other stacks: the most negative of five caps of unknown dose (Kirsch et al., Applied Physics Letters, 2008), whose shifts were 0.25 to 0.6 V in size (Sivasubramani et al., VLSI Symposium 2007).", "limits": "There is no silicon channel, gate metal or fixed charge, and the layer was put at the interface by hand. The potentials have no explicit long-range electrostatics. PET-MAD's energies favour large dipoles more than r²SCAN's do, so it probably exaggerates differences between layers. The slab's free faces can set its gap. The melt's height is fixed by an assumed volume for each oxide, which the added thickness mostly repeats.", "note": "This is one small glass. Its step scatters from glass to glass by 0.6 to 1.2 V, depending on the layer, so only the mean of many is a prediction. A state's shares are as the DFT code divides it among the atoms, and another division would give other shares.", "zero_of_the_shifts": "The blank only adds HfO₂ to HfO₂, which should shift nothing, yet its vacuum step lies 0.26 ± 0.05 V from that of the stack with no layer, for an unknown cause. So the zero of these shifts is unsure by about that much, and those from the blank were mostly more negative than the measured ones.", "threshold_shift_of_all_cells_V": {"mean": -1.064, "standard_error": 0.081, "cells": 126, "mean_from_the_stack_with_no_layer": -0.791}, "r2SCAN": {"vacuum_step_hafnia_less_silica_eV": -1.63, "slab_gap_eV": 3.574, "highest_filled_state_shares": {"O": 0.68, "Si": 0.03, "Hf": 0.01, "Sr": 0.0, "Pb": 0.28}, "lowest_empty_state_shares": {"O": 0.4, "Si": 0.0, "Hf": 0.6, "Sr": 0.0, "Pb": 0.0}, "threshold_shift_V": 0.007, "largest_force_left_eV_per_angstrom": 0.088, "dopants": {"Pb": {"effective_coordination_number": 3.42, "oxygen_bond_angstrom": 2.34, "share_of_its_oxygens_on_Si": 0.58, "share_of_its_oxygens_on_Hf": 0.5}, "Sr": {"effective_coordination_number": 4.95, "oxygen_bond_angstrom": 2.544, "share_of_its_oxygens_on_Si": 0.53, "share_of_its_oxygens_on_Hf": 0.53}}, "Si_O_Si_bridges": 42, "oxygens_on_one_Si": 12, "O_O_bonds": 0}, "structure_from_the_learned_potentials": {"cell_angstrom": [10.5, 10.5, 29.0], "elements": "O Si O Si O O O Si Si Si Si O O O O O O O Si O O O O O O O O Si Si O O O Si Si Si Si O O O O O Si O Si Si O O Si O O O Si Si Si O O Si O O O O O O O O O O Si Si O O Si O O O O Hf O Hf O Hf O O O O O O O Hf O O O O Hf O Hf Hf Hf Hf Hf O O O O O O O O Hf Hf O O O O O O O O Hf Hf O O Hf O Hf O O Hf O Hf O Hf O O Hf O Hf O Hf Hf O Hf O O Sr Pb O O Pb O O O O Pb O O Sr Pb Sr Sr", "tags": "1110001101110111100011001101110100101100111100011110000000010000010000011221121111111212211212212211222212111121112221121222222221121121221211221111111111111111", "positions_angstrom": [[6.95, 0.452, 12.757], [1.839, 3.033, 10.82], [6.218, 2.944, 9.21], [8.991, 2.382, 6.23], [5.299, 9.043, 7.129], [9.316, 6.219, 5.144], [3.523, 8.45, 11.905], [6.935, 10.37, 11.28], [4.609, 7.704, 7.712], [0.783, 4.015, 13.287], [6.819, 4.642, 12.713], [2.534, 10.009, 10.288], [9.418, 9.768, 7.491], [0.162, 2.709, 14.022], [6.965, 5.453, 9.462], [2.099, 3.679, 12.325], [4.421, 5.037, 9.423], [3.86, 3.095, 8.017], [1.38, 1.75, 6.589], [6.755, 5.609, 5.136], [0.578, 2.083, 10.813], [4.378, 7.963, 9.32], [10.026, 8.776, 5.143], [5.055, 3.831, 5.878], [5.814, 4.186, 11.49], [7.689, 1.127, 10.331], [8.08, 2.36, 7.584], [2.698, 4.605, 16.35], [9.407, 5.749, 11.459], [9.883, 7.252, 11.866], [10.437, 7.407, 7.342], [7.91, 5.651, 12.021], [5.292, 5.45, 5.81], [2.692, 6.386, 6.161], [2.674, 0.902, 9.333], [8.342, 5.941, 8.77], [1.828, 3.221, 16.482], [9.51, 5.584, 9.829], [0.071, 2.704, 6.502], [8.96, 0.892, 5.525], [1.968, 4.196, 9.649], [4.043, 9.05, 10.509], [10.198, 4.516, 12.118], [9.609, 8.767, 11.279], [9.948, 10.167, 5.993], [8.339, 5.241, 7.329], [8.464, 3.611, 5.311], [7.227, 1.728, 8.853], [8.013, 9.125, 11.159], [10.357, 9.817, 12.232], [7.549, 3.412, 13.437], [4.161, 2.634, 6.495], [5.199, 0.071, 7.644], [8.218, 5.172, 5.71], [0.951, 0.298, 5.991], [2.693, 2.35, 5.823], [10.4, 7.28, 5.711], [2.547, 5.174, 7.254], [3.906, 0.121, 8.622], [10.25, 8.751, 9.763], [8.208, 7.57, 8.61], [5.4, 6.366, 7.177], [3.919, 6.022, 5.127], [6.625, 0.3, 8.352], [1.715, 1.569, 8.152], [3.11, 2.025, 10.422], [4.995, 1.237, 6.518], [9.597, 8.398, 8.341], [3.162, 4.442, 8.582], [3.12, 7.67, 7.055], [1.366, 6.71, 5.309], [5.846, 4.387, 9.883], [5.94, 4.58, 18.328], [1.892, 9.824, 23.869], [1.893, 6.326, 23.873], [1.656, 8.829, 15.338], [4.347, 4.59, 19.708], [1.891, 2.823, 23.87], [6.475, 9.837, 18.061], [0.302, 6.396, 20.257], [4.12, 1.237, 19.704], [3.027, 6.247, 19.991], [0.453, 4.64, 18.334], [5.551, 6.399, 20.156], [2.603, 1.017, 18.494], [4.297, 4.576, 21.86], [5.348, 7.979, 17.976], [9.547, 4.581, 21.858], [3.043, 8.074, 23.445], [5.354, 1.166, 18.092], [10.33, 9.819, 20.11], [9.551, 8.073, 21.86], [0.072, 1.545, 17.94], [3.04, 1.074, 23.442], [6.818, 1.076, 22.056], [1.621, 6.409, 18.51], [0.457, 9.824, 22.34], [5.708, 6.325, 22.344], [4.207, 7.923, 19.712], [9.529, 7.994, 19.616], [9.544, 1.08, 21.857], [1.572, 4.576, 22.055], [9.584, 9.828, 23.808], [9.582, 2.828, 23.809], [7.766, 8.413, 18.788], [9.585, 6.325, 23.815], [7.294, 2.617, 16.474], [0.081, 7.634, 17.991], [3.42, 8.666, 16.245], [9.624, 4.588, 19.799], [6.822, 4.577, 22.054], [3.149, 4.634, 17.994], [0.317, 2.788, 20.241], [3.79, 10.482, 15.801], [4.294, 1.075, 21.859], [7.144, 6.325, 23.872], [4.334, 9.826, 23.817], [3.041, 3.02, 19.986], [6.782, 2.633, 18.309], [8.289, 1.076, 23.441], [5.06, 9.816, 20.04], [4.334, 6.323, 23.813], [8.294, 8.075, 23.444], [1.577, 8.075, 22.054], [3.04, 4.573, 23.444], [7.141, 2.827, 23.871], [6.824, 8.074, 22.055], [5.704, 2.827, 22.343], [7.143, 9.824, 23.87], [9.574, 1.164, 19.58], [2.798, 8.183, 18.269], [5.705, 9.824, 22.344], [8.411, 3.08, 19.402], [7.791, 0.694, 18.845], [0.454, 2.826, 22.34], [6.756, 9.766, 16.198], [8.292, 4.576, 23.443], [1.568, 1.075, 22.053], [1.619, 2.806, 18.506], [0.456, 6.326, 22.344], [5.525, 2.8, 20.188], [6.821, 6.47, 18.204], [4.299, 8.081, 21.862], [4.331, 2.825, 23.812], [8.749, 4.1, 15.423], [6.772, 7.659, 14.709], [7.561, 6.262, 16.431], [1.974, 6.126, 16.48], [2.072, 10.11, 12.576], [4.556, 7.584, 15.084], [0.945, 5.238, 14.298], [8.368, 6.067, 19.421], [3.81, 4.508, 15.25], [3.789, 5.954, 13.531], [5.441, 9.914, 10.763], [6.018, 5.584, 13.739], [5.957, 1.181, 14.908], [0.186, 7.205, 15.415], [9.188, 1.814, 12.246], [1.472, 0.938, 15.82]]}, "structure_after_r2SCAN": {"cell_angstrom": [10.5, 10.5, 29.0], "elements": "O Si O Si O O O Si Si Si Si O O O O O O O Si O O O O O O O O Si Si O O O Si Si Si Si O O O O O Si O Si Si O O Si O O O Si Si Si O O Si O O O O O O O O O O Si Si O O Si O O O O Hf O Hf O Hf O O O O O O O Hf O O O O Hf O Hf Hf Hf Hf Hf O O O O O O O O Hf Hf O O O O O O O O Hf Hf O O Hf O Hf O O Hf O Hf O Hf O O Hf O Hf O Hf Hf O Hf O O Sr Pb O O Pb O O O O Pb O O Sr Pb Sr Sr", "tags": "1110001101110111100011001101110100101100111100011110000000010000010000011221121111111212211212212211222212111121112221121222222221121121221211221111111111111111", "positions_angstrom": [[6.987, 0.51, 12.714], [1.89, 3.04, 10.819], [6.22, 2.935, 9.236], [8.991, 2.382, 6.23], [5.299, 9.043, 7.129], [9.316, 6.219, 5.144], [3.586, 8.533, 11.914], [6.981, 10.397, 11.249], [4.609, 7.704, 7.712], [0.914, 4.11, 13.235], [6.906, 4.757, 12.648], [2.539, 10.015, 10.276], [9.418, 9.768, 7.491], [0.26, 2.833, 13.992], [6.975, 5.443, 9.449], [2.215, 3.708, 12.299], [4.425, 5.035, 9.418], [3.86, 3.095, 8.017], [1.38, 1.75, 6.589], [6.755, 5.609, 5.136], [0.625, 2.1, 10.847], [4.382, 7.972, 9.321], [10.026, 8.776, 5.143], [5.055, 3.831, 5.878], [5.84, 4.271, 11.494], [7.753, 1.133, 10.302], [8.08, 2.36, 7.584], [2.797, 4.99, 16.129], [9.521, 5.803, 11.391], [9.982, 7.297, 11.838], [10.437, 7.407, 7.342], [8.02, 5.69, 11.915], [5.292, 5.45, 5.81], [2.692, 6.386, 6.161], [2.674, 0.9, 9.33], [8.342, 5.941, 8.77], [1.941, 3.607, 16.287], [9.571, 5.615, 9.768], [0.071, 2.704, 6.502], [8.96, 0.892, 5.525], [1.97, 4.199, 9.646], [4.063, 9.097, 10.487], [10.325, 4.597, 12.072], [9.677, 8.816, 11.272], [9.948, 10.167, 5.993], [8.339, 5.241, 7.329], [8.464, 3.611, 5.311], [7.234, 1.727, 8.847], [8.071, 9.152, 11.169], [10.414, 9.85, 12.25], [7.607, 3.505, 13.365], [4.161, 2.634, 6.495], [5.199, 0.071, 7.644], [8.218, 5.172, 5.71], [0.951, 0.298, 5.991], [2.693, 2.35, 5.823], [10.4, 7.28, 5.711], [2.547, 5.174, 7.254], [3.906, 0.121, 8.622], [10.276, 8.78, 9.744], [8.208, 7.57, 8.61], [5.4, 6.366, 7.177], [3.919, 6.022, 5.127], [6.625, 0.3, 8.352], [1.715, 1.569, 8.152], [3.143, 2.03, 10.4], [4.995, 1.237, 6.518], [9.597, 8.398, 8.341], [3.162, 4.442, 8.582], [3.12, 7.67, 7.055], [1.366, 6.71, 5.309], [5.85, 4.391, 9.877], [6.038, 5.059, 18.104], [1.989, 10.314, 23.624], [1.99, 6.816, 23.628], [1.854, 9.102, 14.976], [4.448, 5.065, 19.464], [1.988, 3.314, 23.625], [6.582, 10.302, 17.798], [0.418, 6.875, 20.006], [4.236, 1.702, 19.456], [3.13, 6.717, 19.745], [0.527, 5.104, 18.07], [5.652, 6.891, 19.917], [2.701, 1.477, 18.274], [4.394, 5.067, 21.615], [5.437, 8.437, 17.708], [9.644, 5.072, 21.614], [3.14, 8.565, 23.2], [5.452, 1.637, 17.837], [10.427, 10.297, 19.87], [9.648, 8.564, 21.615], [0.166, 1.995, 17.738], [3.137, 1.565, 23.197], [6.915, 1.567, 21.811], [1.721, 6.862, 18.263], [0.554, 10.314, 22.095], [5.805, 6.816, 22.099], [4.309, 8.394, 19.459], [9.638, 8.472, 19.344], [9.641, 1.571, 21.612], [1.669, 5.067, 21.81], [9.681, 10.318, 23.563], [9.679, 3.319, 23.565], [7.867, 8.886, 18.533], [9.682, 6.816, 23.57], [7.424, 3.034, 16.282], [0.186, 8.095, 17.727], [3.582, 8.954, 15.998], [9.718, 5.072, 19.552], [6.919, 5.068, 21.809], [3.217, 5.071, 17.784], [0.414, 3.28, 20.009], [3.934, 10.777, 15.631], [4.391, 1.566, 21.615], [7.242, 6.816, 23.628], [4.432, 10.317, 23.572], [3.152, 3.484, 19.766], [6.878, 3.104, 18.091], [8.386, 1.567, 23.196], [5.162, 10.286, 19.8], [4.432, 6.814, 23.568], [8.391, 8.565, 23.199], [1.674, 8.566, 21.809], [3.137, 5.064, 23.199], [7.238, 3.318, 23.626], [6.922, 8.565, 21.811], [5.801, 3.317, 22.098], [7.24, 10.315, 23.625], [9.649, 1.64, 19.358], [2.894, 8.616, 18.008], [5.802, 10.315, 22.1], [8.511, 3.56, 19.172], [7.88, 1.163, 18.61], [0.552, 3.317, 22.096], [6.932, 10.186, 15.957], [8.389, 5.067, 23.198], [1.666, 1.566, 21.808], [1.717, 3.27, 18.312], [0.554, 6.817, 22.099], [5.63, 3.273, 19.953], [6.936, 6.945, 17.961], [4.396, 8.572, 21.618], [4.428, 3.316, 23.567], [8.902, 4.445, 15.231], [6.938, 8.048, 14.47], [7.735, 6.687, 16.234], [2.129, 6.544, 16.225], [2.154, 10.21, 12.608], [4.741, 7.889, 14.844], [1.085, 5.369, 14.207], [8.47, 6.555, 19.197], [3.984, 4.835, 15.118], [4.007, 6.2, 13.334], [5.491, 9.935, 10.727], [6.205, 5.795, 13.65], [6.05, 1.61, 14.706], [0.351, 7.495, 15.067], [9.248, 1.829, 12.274], [1.591, 1.27, 15.75]]}, "run_times": ["melt and quench of 2 cells with the learned potential PET-MAD, 64 runs (160 atoms): 3,573 to 6,079 s each on 4 vCPUs (AMD EPYC, Intel Xeon).", "r²SCAN relaxation, 128 runs (160 atoms): 104 to 586 s each on 16 vCPUs (AMD EPYC, Intel Xeon).", "HSE06 single point, 4 runs (160 atoms): 405 to 635 s each on 16 vCPUs (AMD EPYC)."]}